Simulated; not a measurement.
{"formula": "VMoO5", "space_group": "P4/n", "property": "the band gap in LAK, TASK, mTASK or HLE17, semilocal stand-ins for a hybrid", "method": {"name": "a meta-GGA made for gaps, starting from the crystal as relaxed in r²SCAN+U+rVV10 (U = 1 eV on V and 2.7 eV on Mo)", "program": "VASP 6.6.1", "settings": {"functional": "TASK"}, "run_in": "TASK", "in_general": "Each meta-GGA is self-consistent on the ground state's structure and magnetic order, without spin–orbit coupling. Against measured gaps, our mean signed errors for s–p semiconductors and for insulators over 4.5 eV were: TASK +0.1 and −0.5 eV, mTASK +0.4 and +0.5, LAK −0.2 and −2.4, HLE17 −0.3 and −1.7, and r²SCAN −0.6 and −2.5. All were low for oxides with empty d shells, and TASK averaged −0.7 in oxides and fluorides. VASP gives the levels, and our own scripts find the band edges. Any check in GPAW calls Libxc through a wrapper of our own for LAK and HLE17, and makes some of its PAW files afresh."}, "structure": {"origin_choice": 2, "cell": {"a": 6.552, "c": 4.127}, "sites": [["V", "2c", 0.25, 0.25, 0.3434], ["Mo", "2a", 0.25, 0.75, 0], ["O", "2c", 0.25, 0.25, 0.7325], ["O", "8g", 0.0367, 0.6911, 0.7563]], "relaxed_in": "r²SCAN+U+rVV10 (U = 1 eV on V and 2.7 eV on Mo)", "starting_structure": "a measured one from the Crystallography Open Database"}, "values": {"band_gap_in_TASK_in_eV": 1.23, "excess_of_the_least_direct_gap_over_the_band_gap_in_TASK_in_eV": 0}, "notes_on_the_results": {"notes": ["Band gap in TASK, by VASP, on the structure and in the magnetic order that r²SCAN+U+rVV10 gave: 1.23 eV, direct, at M. It has no U, but was started by a run in r²SCAN with one, in the ground state's filling of the d orbitals, and kept that filling.", "Band gap in r²SCAN+U+rVV10 itself, by our DFT code in the ground state: 1.81 eV, direct, at M.", "Moments within atomic spheres in TASK: V 0.71 μB (r²SCAN+U+rVV10 has 0.67), O 0.02 to 0.16 μB (r²SCAN+U+rVV10 has 0.03)."]}, "run_times": {"this_calculation": ["VASP, TASK ground state and band-edge search, including its r²SCAN+U start (14 atoms, 48 k-points, spin-polarised): 10 min on 16 vCPUs (AMD EPYC)."]}}